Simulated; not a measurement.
{"formula": "Ti4Nb3In", "space_group": "P4/mmm", "property": "Bader charges", "method": {"name": "r²SCAN, with Bader's analysis of the density", "program": "our DFT code", "known_error": "In our tests on over 100 crystals, our DFT code's and VASP's mean charges of an element differed by 0.01 e in the median, and by about 0.3 e at most, in perchlorates, where our DFT code's match a calculation with all the electrons."}, "notes": ["Sites are numbered by element in the order of the structure's list, and are given only where an element's atoms differ by 0.05 e or more.", "A Bader charge is not an oxidation state: in a salt it's usually smaller, and in an alloy it also counts how the atoms share the space.", "Our own script averages the atoms' charges, and gives any maximum of the density on a bond between two like atoms of a non-metal or metalloid to those atoms.", "Electrons between the atoms, as in an electride, count as an atom's unless the density has a maximum there.", "The remaining notes are on the crystal's structure and ground state.", "r²SCAN can give a metal moments that are too large, or that the real one lacks, and can choose the wrong order."], "structure": {"cell": {"a": 4.636, "c": 6.643}, "sites": [["Ti", "4i", 0, 0.5, 0.2384], ["Nb", "1a", 0, 0, 0], ["Nb", "1b", 0, 0, 0.5], ["Nb", "1c", 0.5, 0.5, 0], ["In", "1d", 0.5, 0.5, 0.5]], "relaxed_in": "r²SCAN", "starting_structure": "a calculated one from the Alexandria database"}, "values": {"mean_charges_e": {"Ti": 0.82, "Nb": -0.7, "In": -1.17}, "charges_of_unlike_sites_e": {"Nb1": -0.74, "Nb2": -0.54, "Nb3": -0.82}, "mean_basin_volumes_Å3": {"Ti": 12.7, "Nb": 22.5, "In": 24.6}}, "ground_state": {"method": "r²SCAN", "program": "our DFT code", "energy_above_hull_meV_per_atom": 37, "magnetic_order": "antiferromagnetic"}, "run_times": {"this_property": ["Our DFT code, r²SCAN single point with Bader charges (8 atoms, 640 k-points, spin-polarised): 2.6 min on 4 vCPUs (AMD EPYC)."]}}